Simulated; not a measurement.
{"formula": "Y2Ni2In", "space_group": "Cmmm", "property": "Bader charges", "method": {"name": "r²SCAN, with Bader's analysis of the density", "program": "our DFT code", "known_error": "In our tests on over 100 crystals, our DFT code's and VASP's mean charges of an element differed by 0.01 e in the median, and by about 0.3 e at most, in perchlorates, where our DFT code's match a calculation with all the electrons."}, "notes": ["A Bader charge is not an oxidation state: in a salt it's usually smaller, and in an alloy it also counts how the atoms share the space.", "Our own script averages the atoms' charges, and gives any maximum of the density on a bond between two like atoms of a non-metal or metalloid to those atoms.", "Electrons between the atoms, as in an electride, count as an atom's unless the density has a maximum there."], "values": {"mean_charges_e": {"Y": 1.59, "Ni": -1.1, "In": -0.97}, "mean_basin_volumes_Å3": {"Y": 16.1, "Ni": 19.1, "In": 31.4}}, "structure": {"cell": {"a": 3.868, "b": 14.222, "c": 3.697}, "sites": [["Y", "4i", 0, 0.1374, 0], ["Ni", "4j", 0, 0.2995, 0.5], ["In", "2c", 0.5, 0, 0.5]], "relaxed_in": "r²SCAN", "starting_structure": "a calculated one from the Materials Project"}, "ground_state": {"method": "r²SCAN", "program": "our DFT code", "energy_above_hull_meV_per_atom": 0, "magnetic_order": "none"}, "run_times": {"this_property": ["Our DFT code, r²SCAN single point with Bader charges (5 atoms, 880 k-points): 19 s on 4 vCPUs (AMD EPYC)."]}}